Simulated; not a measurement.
{"formula": "LaMn4B4", "space_group": "P2/c", "property": "plasma frequency and Fermi velocity", "method": {"name": "r²SCAN", "program": "The DFT code and BoltzTraP2 26.3.1", "known_error": "In our tests on 28 metals, its plasma frequencies missed the measured ones by 13% in the median and were mostly too high, most of all in the magnets Fe and FeSn, at 1.7 and 2.6 times the measured."}, "notes": ["BoltzTraP2 interpolated the bands from 375 irreducible k-points. The sums over the Fermi surface are at 300 K, without spin–orbit coupling. The plasma frequency is Drude's, unscreened. All electrons are taken to have one mean free path λ, which isn't calculated. Correlations that make electrons heavier are left out.", "These are the figures of the magnetic order that is given, and can change much with that order.", "The remaining notes are on the crystal's structure and ground state.", "r²SCAN can give a metal moments that are too large, or that the real one lacks, and can choose the wrong order."], "values": {"plasma_frequency_eV": 1.58, "rms_fermi_velocity_1e5_m_per_s": 1.5, "resistivity_times_mean_free_path_1e-16_ohm_m2": 32.2, "lowest_plasma_frequency_eV": 1.5, "highest_plasma_frequency_eV": 1.66, "resistivity_times_mean_free_path_along_best_axis_1e-16_ohm_m2": 31.1, "resistivity_times_mean_free_path_along_worst_axis_1e-16_ohm_m2": 33.9}, "structure": {"cell": {"a": 7.252, "b": 3.956, "c": 10.279, "beta": 134.22}, "sites": [["La", "2e", 0, 0.2169, 0.25], ["Mn", "4g", 0.2536, 0.1314, 0.6309], ["Mn", "4g", 0.4745, 0.3715, 0.1148], ["B", "4g", 0.1261, 0.3634, 0.047], ["B", "4g", 0.4829, 0.1285, 0.9239]], "relaxed_in": "r²SCAN", "starting_structure": "a calculated one from the Alexandria database"}, "ground_state": {"method": "r²SCAN", "program": "dft", "energy_above_hull_meV_per_atom": 83, "magnetic_order": "antiferromagnetic"}, "notes_on_the_results": {"notes": ["The plasma frequency is 1.66 eV at 7° from the normal to the ab plane, 1.57 at 7° from a and 1.50 along b, with a root mean square of 1.58. On their own k-mesh, these sums have 0.49 states per eV and atom at the Fermi level.", "The resistivity times λ is 31.1 × 10⁻¹⁶ Ω m² at 8° from c, 31.8 along b and 33.9 at 8° from the normal to the bc plane, with a harmonic mean of 32.2.", "The remaining notes are on the crystal's structure and ground state.", "The crystal's relaxation began in space group P4_2/n with 18 atoms in the primitive cell, and didn't keep that symmetry."]}, "run_times": {"this_property": ["r²SCAN single point with band energies, 8 runs (36 atoms, 224 k-points, spin-polarised): from 66 s (bands at 64 k-points) to 2.2 min (bands at 160 k-points) on 16 vCPUs, summing to 16 min.", "BoltzTraP2, band interpolation and Boltzmann transport, 3 runs (36 atoms, 24 bands): from 4 s (64 irreducible k-points) to 6 s (375 irreducible k-points) on 4 vCPUs (Intel Xeon), summing to 14 s.", "Together these used 4.1 vCPU-hours."]}}